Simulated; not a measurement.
{"formula": "MgPdF6", "space_group": "P-31c", "property": "spin–orbit splittings at the band edges", "method": {"name": "r²SCAN with spin–orbit coupling", "program": "dft", "known_error": "In our tests on 11 semiconductors with no atom heavier than tellurium, r²SCAN's split-off energies were typically 5% under the measured ones (in Carrier and Wei, arXiv:cond-mat/0403409), while its gaps are usually too narrow, and its spin splittings have had only one test against measurement (Sakano et al., arXiv:1205.3005)."}, "notes": ["The bands, and so the gap, were made self-consistent with spin–orbit coupling, with no atom moved.", "The crystal has an inversion, which with time reversal keeps every level twofold, so no band's spins are split.", "The remaining notes are on the crystal's structure and ground state.", "In our tests on compounds of Rh, Ir, Pd, Pt or Au with oxygen or a halogen, the gap in r²SCAN was typically 30 to 50% narrower than HSE06's, which may itself be too wide."], "caution": "The crystal's structure or ground state is in some doubt; see the notes after the results.", "values": {"r²SCAN_gap_without_the_coupling_eV": 2.32, "r²SCAN_gap_with_the_coupling_eV": 2.32, "valence_top_at": "M", "conduction_bottom_at": "M", "valence_spin_splitting_meV": 0, "valence_spin_splitting_coefficient_α_eV_Å": 0, "conduction_spin_splitting_meV": 0, "conduction_spin_splitting_coefficient_α_eV_Å": 0}, "structure": {"cell": {"a": 4.864, "c": 9.17}, "sites": [["Mg", "2c", "1/3", "2/3", 0.25], ["Pd", "2b", 0, 0, 0], ["F", "12i", 0.0121, 0.3259, 0.1217]], "relaxed_in": "r²SCAN", "starting_structure": "a calculated one from the Alexandria database"}, "ground_state": {"method": "r²SCAN", "program": "dft", "energy_above_hull_meV_per_atom": 8, "magnetic_order": "none"}, "notes_on_the_results": {"notes": ["Without the coupling, neither edge is a threefold level that lies clear of the other bands, so no split-off energy is given.", "The remaining notes are on the crystal's structure and ground state.", "The crystal lies 8 meV per atom above another structure of this formula, a measured one (COD 1537398) in space group R-3."]}, "run_times": {"this_property": ["r²SCAN+SOC single point with band energies (16 atoms, 75 k-points, with a search for the band edges over many further k-points): 9 s on 16 vCPUs (AMD EPYC)."]}}